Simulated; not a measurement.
{"formula": "Ho2O3", "space_group": "C2/m", "property": "band gap under pressure", "method": {"name": "r²SCAN, from cells of slightly less and more volume with the shape and atoms relaxed, at 0 K", "program": "our DFT code", "known_error": "In our tests of r²SCAN on nine mostly stiff crystals without moments, the gap's dE/d ln V was on average 1.0 eV from the measured one and its dE/dP 7 meV per GPa, though a soft crystal's error per GPa can be many times that; none of those tests used our PAW files with 4f in the core."}, "notes": ["With 4f held in the core, the band edges are those of the other electrons, and the real crystal may have a 4f level between them.", "The remaining notes are on the crystal's structure and ground state.", "A real form can lie above another if it is made at high pressure or temperature. DFT can also misrank two forms, as r²SCAN puts rutile above anatase, and hcp Co above bcc.", "Ho is calculated as trivalent, with its 4f electrons held in the core, so their moment and levels are left out. Its PAW file is pslibrary's, regenerated with an added f projector that was set by agreement with VASP.", "The gap in r²SCAN is usually too narrow, but the 4f levels that are left out, above all Pr's and Tb's, can really lie inside a wide gap, and make the real one narrower still."], "caution": "The crystal's structure or ground state is in some doubt; see the notes after the results.", "structure": {"cell": {"a": 13.844, "b": 3.458, "c": 8.539, "beta": 100.11}, "sites": [["Ho", "4i", 0.1351, 0, 0.4868], ["Ho", "4i", 0.1908, 0, 0.1373], ["Ho", "4i", 0.4671, 0, 0.1866], ["O", "2a", 0, 0, 0], ["O", "4i", 0.029, 0, 0.6565], ["O", "4i", 0.2935, 0, 0.3767], ["O", "4i", 0.3253, 0, 0.0303], ["O", "4i", 0.3722, 0, 0.7178]], "relaxed_in": "r²SCAN", "starting_structure": "a calculated one from the Materials Project"}, "values": {"gap_slope_with_pressure_meV_per_GPa": 11.8, "gap_slope_with_log_volume_eV": -1.92, "least_direct_gap_slope_with_log_volume_eV": -1.73, "hydrostatic_bulk_modulus_GPa": 162}, "measured": ["Measured on Ho2O3 (Ia-3): bulk modulus 155 GPa (powder, equation of state).", "Measured on Ho2O3 (Mn2O3 type, Ia-3): bulk modulus 133.7 GPa (polycrystal, 298 K, isothermal, resonance)."], "ground_state": {"method": "r²SCAN", "program": "our DFT code", "energy_above_hull_meV_per_atom": 31, "band_gap_eV": 4.63, "magnetic_order_without_4f_moments": "none"}, "notes_on_the_results": {"notes": ["With 2% less and more volume (steps of 0.02 in ln V), and the shape and atoms relaxed, the pressure changes by +3.35 and −3.12 GPa, which is a bulk modulus of 162 GPa. Each 1% of volume changes a by 0.49%, b by 0.23% and c by 0.31%, and the angles too.", "The r²SCAN gap changes by +40 meV when squeezed and by −37 meV when stretched, so dE/d ln V is −1.92 eV and dE/dP is 11.8 meV per GPa.", "The least direct gap changes by +36 meV when squeezed and by −33 meV when stretched, so its dE/d ln V is −1.73 eV and its dE/dP is 10.7 meV per GPa.", "The remaining notes are on the crystal's structure and ground state.", "The crystal lies 31 meV per atom above another structure of this formula, a measured one (COD 2101512) in space group Ia-3."]}, "run_times": {"this_property": ["Our DFT code, r²SCAN relaxation in a fixed cell, 9 runs (15 atoms, 225 k-points): from 12 s (3 steps) to 24 s (4 steps) on 16 vCPUs, summing to 2.6 min.", "Our DFT code, r²SCAN single point with band energies, 3 runs (15 atoms, 60 k-points, bands at 58 k-points): 6 to 9 s each on 16 vCPUs, summing to 24 s.", "Together these used 49 vCPU-minutes."]}}